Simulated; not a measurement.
{"material": "amorphous SiO₂/largely crystalline HfO₂ with an oxide layer of 50% Be and 50% Mg, at 10.9×10¹⁴ cations/cm²", "family": "thinner and thicker dipole layers between amorphous silica and largely crystalline hafnia", "design": {"dopant": "Be", "codopant": "Mg", "share": 50, "cations": 12}, "added_cations_1e14_per_cm2": {"Be": 5.44, "Mg": 5.44}, "method": "Learned potentials made this structure. NEP89 quenched the two films, and PET-MAD relaxed them, and then, with every mass set to 25 u, melted the middle of the stack at 5000 K, held it at 3200 K for 4.5 ps, cooled it to 1400 K in 9 ps and then to 100 K, and relaxed it. r²SCAN at 500 eV (PAW, Γ point, dipole correction) then relaxed it for up to 12 steps, towards 0.12 eV/Å. Atoms tagged 0 stayed where the potentials put them, and those tagged 2 moved as one body. The undoped stacks' and crystalline oxides' values were calculated beforehand in the DFT code, with the same PAW files. A threshold shift is the vacuum step of a blank, which is the same stack with a layer of HfO₂, less this stack's. The blank's layer has as many cations as this one. What HSE06 adds to the blank is taken from a blank with eight. No cell was tested for whether bonds still join the silica to the hafnia.", "check_against_measurements": "At this dose the method failed its check. With La, Al and Y, mean shifts from the blank were 0.37 V off, where predicting no shift gives 0.29, though the three came out in the measured order. From the stack with no layer, which wasn't the check's zero, they were 0.20 V off. The measured values were interpolated or scaled from other doses, and the other elements and quantities are unchecked at this one. No measured shift was compared for Be. Measured with Mg alone, in other stacks: −0.2 V (Ritzenthaler et al., ICICDT 2015) and −0.5 V (Sato et al., VLSI Symposium 2008), both at unknown doses.", "limits": "There is no silicon channel, gate metal or fixed charge, and the layer was put at the interface by hand. The potentials have no explicit long-range electrostatics. PET-MAD's energies favour large dipoles more than r²SCAN's do, so it probably exaggerates differences between layers. The slab's free faces can set its gap. The melt's height is fixed by an assumed volume for each oxide, which the added thickness mostly repeats.", "note": "This is one small glass. Its step scatters from glass to glass by 0.6 to 1.2 V, depending on the layer, so only the mean of many is a prediction. A state's shares are as the DFT code divides it among the atoms, and another division would give other shares.", "zero_of_the_shifts": "The blank only adds HfO₂ to HfO₂, which should shift nothing, yet its vacuum step lies 0.41 ± 0.05 V from that of the stack with no layer, for an unknown cause. So the zero of these shifts is unsure by about that much, and those from the blank were mostly more negative than the measured ones. This layer's mean shift is negative from the blank and positive from the stack with no layer, so the calculation doesn't show which way it moves a threshold.", "threshold_shift_of_all_cells_V": {"mean": -0.399, "standard_error": 0.084, "cells": 128, "mean_from_the_stack_with_no_layer": 0.011}, "r2SCAN": {"vacuum_step_hafnia_less_silica_eV": -0.708, "slab_gap_eV": 4.031, "highest_filled_state_shares": {"O": 0.95, "Si": 0.0, "Hf": 0.05, "Be": 0.0, "Mg": 0.0}, "lowest_empty_state_shares": {"O": 0.58, "Si": 0.33, "Hf": 0.0, "Be": 0.02, "Mg": 0.06}, "threshold_shift_V": -1.006, "largest_force_left_eV_per_angstrom": 0.048, "dopants": {"Be": {"effective_coordination_number": 2.99, "oxygen_bond_angstrom": 1.561, "share_of_its_oxygens_on_Si": 0.76, "share_of_its_oxygens_on_Hf": 0.29}, "Mg": {"effective_coordination_number": 3.89, "oxygen_bond_angstrom": 2.003, "share_of_its_oxygens_on_Si": 0.6, "share_of_its_oxygens_on_Hf": 0.6}}, "Si_O_Si_bridges": 36, "oxygens_on_one_Si": 24, "O_O_bonds": 0}, "structure_from_the_learned_potentials": {"cell_angstrom": [10.5, 10.5, 28.0], "elements": "O Si Si O O Si Si O O Si O O O O O O Si Si O O O O O Si O O O O O Si O O Si Si Si O O O O O Si O Si O O Si O Si O O O O O O Si Si Si O Si O Si O O O O O Si Si Si O O O O O O O Hf O O Hf Hf O Hf O Hf O O Hf O O O Hf O O Hf O Hf O O Hf O O O O Hf O O O Hf Hf O O O Hf O Hf O Hf O O O Hf O Hf O Hf O O O Hf O O Hf O O Hf O Hf O O O Hf O O Be O Mg O Be Mg Mg Be Mg Mg O O Mg O O O O Be O O O O Be Be", "tags": "011101101001001000001100111100000101100011010011010001100011010011011000122121121211212112122221111211222212211222212111211221121211122122112122111111111111111111111111", "positions_angstrom": [[3.617, 1.126, 7.232], [0.099, 1.305, 11.569], [6.574, 1.46, 10.824], [7.921, 0.98, 9.999], [2.63, 7.328, 5.406], [7.85, 6.323, 11.164], [2.864, 2.508, 11.281], [6.095, 4.151, 5.643], [8.081, 4.902, 10.538], [1.507, 3.139, 6.028], [9.418, 0.23, 5.859], [1.365, 7.818, 9.758], [2.141, 4.634, 5.789], [0.182, 6.115, 5.851], [6.094, 2.796, 9.99], [10.441, 2.784, 5.696], [6.279, 2.517, 5.833], [1.749, 6.162, 6.182], [7.219, 9.412, 6.711], [8.988, 1.961, 7.782], [2.283, 9.107, 13.196], [9.65, 2.581, 11.944], [2.459, 2.173, 5.132], [8.832, 9.543, 6.812], [10.485, 10.054, 15.315], [7.896, 6.266, 12.788], [9.148, 7.355, 10.72], [10.29, 4.919, 13.808], [9.32, 8.074, 6.416], [2.61, 7.685, 8.501], [4.846, 8.746, 6.172], [6.202, 2.205, 7.432], [6.778, 5.261, 6.633], [6.709, 8.764, 16.009], [9.443, 6.507, 6.787], [10.473, 1.228, 9.925], [3.678, 6.73, 18.614], [1.699, 2.822, 7.623], [9.465, 6.393, 8.419], [7.808, 2.2, 5.381], [0.795, 6.195, 13.844], [1.981, 6.285, 14.934], [3.26, 8.761, 5.949], [6.307, 6.858, 10.744], [5.09, 1.649, 5.116], [9.194, 1.832, 6.158], [2.978, 1.78, 9.807], [4.507, 3.399, 13.647], [9.324, 9.931, 8.311], [4.198, 8.46, 10.886], [3.969, 6.852, 8.815], [2.619, 8.9, 7.427], [6.53, 4.688, 8.133], [1.372, 2.131, 14.757], [5.887, 2.666, 17.514], [3.077, 2.262, 8.259], [6.088, 8.315, 7.078], [6.265, 6.781, 6.588], [10.335, 6.798, 9.751], [4.189, 2.554, 12.236], [3.602, 1.123, 5.601], [6.664, 1.54, 16.584], [8.343, 5.433, 6.288], [1.749, 6.509, 7.789], [5.519, 0.282, 10.699], [0.393, 5.379, 10.286], [5.746, 3.326, 8.51], [9.15, 0.882, 9.012], [5.153, 7.589, 9.862], [5.972, 8.356, 8.711], [3.092, 10.142, 5.099], [4.138, 3.494, 8.359], [9.33, 1.925, 18.236], [0.138, 7.872, 20.878], [0.186, 9.624, 22.833], [4.058, 9.602, 18.46], [1.552, 9.622, 21.358], [5.974, 4.114, 13.861], [7.562, 8.041, 14.846], [6.801, 2.615, 21.376], [7.427, 5.739, 17.443], [5.39, 0.87, 20.888], [0.399, 0.887, 18.794], [1.277, 2.656, 19.318], [9.393, 4.366, 22.468], [6.212, 7.567, 16.999], [8.245, 9.619, 22.898], [0.08, 4.15, 18.578], [4.977, 9.969, 13.17], [7.912, 4.365, 21.09], [9.421, 9.83, 18.697], [6.801, 6.116, 21.376], [2.988, 9.62, 22.892], [8.247, 6.119, 22.898], [1.552, 2.621, 21.355], [4.518, 6.91, 14.015], [10.34, 8.013, 18.769], [2.844, 10.334, 15.38], [10.07, 7.226, 14.252], [6.804, 9.617, 21.372], [9.0, 7.301, 17.405], [1.383, 9.501, 19.178], [5.431, 2.615, 22.849], [5.386, 4.365, 20.89], [1.551, 6.122, 21.358], [2.667, 7.872, 21.074], [6.639, 6.368, 19.208], [7.916, 7.867, 21.085], [9.391, 7.868, 22.468], [2.686, 2.661, 16.29], [3.187, 4.544, 16.719], [5.387, 7.861, 20.889], [8.246, 2.615, 22.901], [9.393, 0.869, 22.467], [5.432, 6.114, 22.849], [1.273, 0.246, 14.025], [0.136, 4.37, 20.876], [2.446, 6.283, 17.152], [5.466, 9.667, 15.613], [3.35, 4.474, 13.786], [0.188, 2.621, 22.834], [7.787, 0.575, 18.144], [6.53, 2.148, 18.98], [4.134, 4.369, 22.47], [5.431, 9.618, 22.839], [2.505, 9.54, 17.238], [8.765, 4.696, 18.336], [2.67, 0.87, 21.072], [0.899, 8.12, 17.038], [4.134, 7.868, 22.47], [0.961, 6.048, 18.802], [7.042, 1.777, 12.351], [9.48, 8.451, 15.73], [2.666, 4.374, 21.074], [0.187, 6.119, 22.834], [5.226, 7.886, 18.809], [0.14, 0.875, 20.876], [4.136, 0.868, 22.469], [6.588, 9.742, 19.195], [0.708, 3.779, 16.746], [7.918, 0.868, 21.081], [3.906, 8.817, 14.413], [2.989, 2.62, 22.885], [2.989, 6.122, 22.889], [1.501, 5.194, 11.347], [8.427, 2.885, 14.342], [6.375, 6.242, 14.021], [4.328, 2.3, 14.865], [3.389, 5.877, 14.255], [9.609, 3.9, 10.506], [5.718, 0.866, 14.621], [8.33, 2.385, 12.899], [4.796, 0.779, 19.066], [10.276, 3.319, 14.986], [3.386, 7.942, 16.316], [4.319, 2.169, 17.657], [2.297, 8.077, 11.6], [1.534, 6.396, 12.379], [7.861, 5.365, 15.211], [1.706, 1.527, 11.982], [7.913, 9.717, 16.579], [4.926, 9.822, 11.657], [1.82, 1.009, 17.381], [2.243, 3.952, 11.142], [6.188, 4.18, 17.112], [10.298, 0.095, 12.551], [8.901, 5.882, 13.998], [7.366, 3.946, 14.627]]}, "structure_after_r2SCAN": {"cell_angstrom": [10.5, 10.5, 28.0], "elements": "O Si Si O O Si Si O O Si O O O O O O Si Si O O O O O Si O O O O O Si O O Si Si Si O O O O O Si O Si O O Si O Si O O O O O O Si Si Si O Si O Si O O O O O Si Si Si O O O O O O O Hf O O Hf Hf O Hf O Hf O O Hf O O O Hf O O Hf O Hf O O Hf O O O O Hf O O O Hf Hf O O O Hf O Hf O Hf O O O Hf O Hf O Hf O O O Hf O O Hf O O Hf O Hf O O O Hf O O Be O Mg O Be Mg Mg Be Mg Mg O O Mg O O O O Be O O O O Be Be", "tags": "011101101001001000001100111100000101100011010011010001100011010011011000122121121211212112122221111211222212211222212111211221121211122122112122111111111111111111111111", "positions_angstrom": [[3.617, 1.126, 7.232], [0.046, 1.297, 11.521], [6.551, 1.424, 10.784], [7.929, 0.978, 9.998], [2.63, 7.328, 5.406], [7.83, 6.298, 11.069], [2.813, 2.47, 11.223], [6.095, 4.151, 5.643], [8.075, 4.903, 10.396], [1.507, 3.139, 6.028], [9.418, 0.23, 5.859], [1.337, 7.834, 9.72], [2.141, 4.634, 5.789], [0.182, 6.115, 5.851], [6.095, 2.788, 9.984], [10.441, 2.784, 5.696], [6.279, 2.517, 5.833], [1.749, 6.162, 6.182], [7.219, 9.412, 6.711], [8.988, 1.961, 7.782], [2.164, 9.094, 13.108], [9.582, 2.565, 11.882], [2.459, 2.173, 5.132], [8.832, 9.543, 6.812], [10.402, 10.047, 15.242], [7.863, 6.184, 12.675], [9.126, 7.358, 10.694], [10.247, 4.915, 13.647], [9.32, 8.074, 6.416], [2.61, 7.685, 8.501], [4.846, 8.746, 6.172], [6.202, 2.205, 7.432], [6.778, 5.261, 6.633], [6.608, 8.729, 15.789], [9.443, 6.507, 6.787], [10.48, 1.227, 9.881], [3.524, 6.675, 18.436], [1.699, 2.822, 7.623], [9.465, 6.393, 8.419], [7.808, 2.2, 5.381], [0.737, 6.2, 13.691], [1.915, 6.273, 14.781], [3.26, 8.761, 5.949], [6.273, 6.836, 10.715], [5.09, 1.649, 5.116], [9.194, 1.832, 6.158], [2.963, 1.711, 9.773], [4.452, 3.415, 13.519], [9.324, 9.931, 8.311], [4.155, 8.468, 10.819], [3.969, 6.852, 8.815], [2.619, 8.9, 7.427], [6.53, 4.688, 8.133], [1.266, 2.142, 14.646], [5.781, 2.632, 17.285], [3.077, 2.262, 8.259], [6.088, 8.315, 7.078], [6.265, 6.781, 6.588], [10.324, 6.81, 9.737], [4.161, 2.534, 12.127], [3.602, 1.123, 5.601], [6.523, 1.491, 16.35], [8.343, 5.433, 6.288], [1.749, 6.509, 7.789], [5.509, 0.248, 10.577], [0.385, 5.382, 10.231], [5.746, 3.326, 8.51], [9.144, 0.882, 9.0], [5.138, 7.584, 9.837], [5.972, 8.356, 8.711], [3.092, 10.142, 5.099], [4.138, 3.494, 8.359], [9.195, 1.886, 17.912], [-0.06, 7.856, 20.65], [-0.011, 9.607, 22.605], [3.872, 9.564, 18.293], [1.354, 9.605, 21.13], [5.915, 4.124, 13.742], [7.446, 8.008, 14.617], [6.603, 2.598, 21.148], [7.298, 5.716, 17.253], [5.192, 0.853, 20.66], [0.238, 0.878, 18.565], [1.092, 2.644, 19.096], [9.195, 4.349, 22.24], [6.086, 7.539, 16.773], [8.047, 9.603, 22.67], [-0.064, 4.176, 18.411], [4.832, 10.005, 13.026], [7.715, 4.348, 20.862], [9.253, 9.798, 18.495], [6.603, 6.099, 21.148], [2.79, 9.603, 22.664], [8.049, 6.102, 22.67], [1.354, 2.604, 21.127], [4.446, 6.917, 13.866], [10.175, 7.989, 18.57], [2.768, 10.342, 15.25], [10.01, 7.228, 14.071], [6.606, 9.6, 21.144], [8.855, 7.264, 17.207], [1.201, 9.479, 18.954], [5.233, 2.598, 22.62], [5.188, 4.348, 20.662], [1.353, 6.105, 21.13], [2.469, 7.856, 20.846], [6.466, 6.342, 18.988], [7.718, 7.85, 20.856], [9.193, 7.851, 22.24], [2.62, 2.669, 16.138], [3.159, 4.547, 16.501], [5.189, 7.844, 20.661], [8.048, 2.598, 22.673], [9.195, 0.852, 22.239], [5.234, 6.097, 22.621], [1.184, 0.244, 13.954], [-0.062, 4.354, 20.648], [2.302, 6.219, 16.979], [5.374, 9.654, 15.428], [3.297, 4.495, 13.578], [-0.01, 2.604, 22.606], [7.658, 0.539, 17.907], [6.422, 2.123, 18.748], [3.936, 4.352, 22.242], [5.233, 9.601, 22.611], [2.335, 9.51, 17.069], [8.611, 4.666, 18.164], [2.472, 0.853, 20.844], [0.739, 8.068, 16.832], [3.937, 7.852, 22.242], [0.824, 6.051, 18.664], [6.979, 1.695, 12.334], [9.384, 8.423, 15.556], [2.468, 4.357, 20.846], [-0.011, 6.102, 22.606], [5.056, 7.854, 18.572], [-0.057, 0.858, 20.648], [3.938, 0.851, 22.24], [6.408, 9.737, 18.949], [0.655, 3.921, 16.586], [7.72, 0.851, 20.853], [3.809, 8.81, 14.287], [2.791, 2.604, 22.657], [2.791, 6.106, 22.661], [1.509, 5.177, 11.254], [8.361, 2.899, 14.259], [6.313, 6.258, 13.866], [4.234, 2.313, 14.72], [3.323, 5.88, 14.098], [9.611, 3.908, 10.472], [5.637, 0.86, 14.41], [8.272, 2.35, 12.845], [4.694, 0.72, 18.821], [10.202, 3.353, 14.877], [3.255, 7.924, 16.172], [4.214, 2.153, 17.467], [2.251, 8.1, 11.518], [1.529, 6.393, 12.257], [7.822, 5.369, 15.081], [1.65, 1.513, 11.942], [7.811, 9.681, 16.349], [4.853, 9.828, 11.532], [1.712, 1.008, 17.218], [2.177, 3.897, 11.015], [6.112, 4.127, 16.835], [10.21, 0.078, 12.475], [8.85, 5.844, 13.863], [7.284, 3.948, 14.547]]}, "run_times": ["melt and quench of 2 cells with the learned potential PET-MAD, 64 runs (168 atoms): 2,767 to 6,503 s each on 4 vCPUs (AMD EPYC, Intel Xeon).", "r²SCAN relaxation, 128 runs (168 atoms): 121 to 727 s each on 16 vCPUs (AMD EPYC, Intel Xeon).", "HSE06 single point, 4 runs (168 atoms): 395 to 955 s each on 16 vCPUs (AMD EPYC, Intel Xeon)."]}